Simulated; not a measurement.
{"formula": "La8Cu3O16", "space_group": "P-1", "property": "effective masses", "method": {"name": "r²SCAN without spin–orbit coupling or phonons, as the bare bands' conductivity masses, averaged over each edge's carriers at 300 K", "program": "The DFT code and BoltzTraP2 26.3.1"}, "notes": ["A carrier's mass is the harmonic mean over directions.", "The distance to the next band is the least at one k-point, among the states within 0.1 eV of the edge.", "The moments are held in their order, which a real crystal may have lost at 300 K. Another order, even of nearly the same energy, can halve or double a heavy mass.", "The calculated cell is nearly 16 copies of a smaller one. That folds the bands, so the next band can be the same one, brought from another wavevector.", "The remaining notes are on the crystal's structure and ground state.", "r²SCAN can choose the wrong magnetic order, or give one to a crystal that really has none."], "caution": "Some of these results are doubtful; see the notes after them.", "structure": {"cell": {"a": 7.49, "b": 8.852, "c": 11.578, "alpha": 93.1, "beta": 99.09, "gamma": 102.33}, "sites": [["La", "2i", 0.1697, 0.2055, 0.5161], ["La", "2i", 0.1734, 0.4477, 0.2768], ["La", "2i", 0.1883, 0.7051, 0.0169], ["La", "2i", 0.1959, 0.9517, 0.7795], ["La", "2i", 0.3098, 0.7969, 0.4821], ["La", "2i", 0.3132, 0.5472, 0.7248], ["La", "2i", 0.3248, 0.2984, 0.9825], ["La", "2i", 0.3277, 0.0496, 0.2255], ["Cu", "1a", 0, 0, 0], ["Cu", "1h", 0.5, 0.5, 0.5], ["Cu", "2i", 0.0001, 0.2496, 0.7508], ["Cu", "2i", 0.4993, 0.7484, 0.2502], ["O", "2i", 0.0002, 0.3725, 0.6303], ["O", "2i", 0.0018, 0.8802, 0.1273], ["O", "2i", 0.0801, 0.2342, 0.1314], ["O", "2i", 0.0883, 0.7364, 0.6373], ["O", "2i", 0.104, 0.9715, 0.3954], ["O", "2i", 0.1071, 0.475, 0.8909], ["O", "2i", 0.2414, 0.0048, 0.0026], ["O", "2i", 0.2439, 0.7429, 0.2466], ["O", "2i", 0.2449, 0.2451, 0.7465], ["O", "2i", 0.2603, 0.5025, 0.5012], ["O", "2i", 0.4003, 0.7712, 0.857], ["O", "2i", 0.3976, 0.2769, 0.3546], ["O", "2i", 0.4213, 0.0177, 0.6228], ["O", "2i", 0.4216, 0.5224, 0.1191], ["O", "2i", 0.4978, 0.8658, 0.125], ["O", "2i", 0.4968, 0.3671, 0.6181]], "relaxed_in": "r²SCAN", "starting_structure": "a calculated one from the Materials Project"}, "values": {"electron_mass_mₑ": 5.2, "electron_masses_by_direction_mₑ": {"at 6° from a": 3.6, "at 17° from [01−1]": 4.6, "at 11° from [011]": 12}, "electron_density_of_states_mass_mₑ": 5.8, "effective_density_of_conduction_states_at_300_K_per_cm3": 3.5e+20, "distance_to_the_next_conduction_band_of_its_spin_eV": 0.0, "hole_mass_mₑ": 2.2, "hole_masses_by_direction_mₑ": {"along a": 1.3, "at 2° from the normal to the ac plane": 2.3, "at 3° from the normal to the ab plane": 6.8}, "hole_density_of_states_mass_mₑ": 1.9, "effective_density_of_valence_states_at_300_K_per_cm3": 6.7e+19, "distance_to_the_next_valence_band_of_its_spin_eV": 0.03}, "ground_state": {"method": "r²SCAN", "program": "dft", "energy_above_hull_meV_per_atom": 45, "magnetic_order": "antiferromagnetic"}, "notes_on_the_results": {"notes": ["The gap of these bands, 0.18 eV, is well under HSE06's, 1.10, but HSE06 can overstate the gaps of such compounds, so either may be the nearer.", "The real crystal may be a metal, without these band edges.", "The remaining notes are on the crystal's structure and ground state.", "Without a U, the gap in r²SCAN of a compound with moments on an open d shell can be several times too narrow."], "on_the_method": {"known_error": "We have no test on magnets or on bands as narrow as its electrons', whose masses depend strongly on the functional, and whose real carriers often hop as small polarons."}}, "run_times": {"this_property": ["r²SCAN single point with band energies, 13 runs (108 atoms, 72 k-points, spin-polarised): from 6.4 min (bands at 1 k-point) to 31 min (bands at 108 k-points) on 16 vCPUs, summing to 3.0 h.", "BoltzTraP2, band interpolation and Boltzmann transport (108 atoms, 24 bands, 417 irreducible k-points): 4 s on 4 vCPUs (Intel Xeon).", "Together these used 47 vCPU-hours."]}}